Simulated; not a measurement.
{"property": "capture of carriers at a defect's level", "host": "monoclinic HfO₂", "formula": "HfO2", "space_group": "P2_1/c", "defect": "Lu on a site of Hf next to Mg on a site of Hf", "symbol": "Lu_Hf–Mg_Hf", "level": "(+1/0)", "method": "Every value is calculated by DFT, and not measured, in our plane-wave PAW DFT code. Each is under its method's name: the screened hybrid HSE06; DD-r²SCAN, which is r²SCAN with a share of 1/ε∞ = 0.22 of unscreened exact exchange; the middle-range hybrid HISS; or plain r²SCAN, whose gap is too narrow. The cell has 144 sites, on r²SCAN's lattice, with one mean-value k-point and smooth cutoffs centred on 510 eV (HSE06 and HISS) and 540 eV (DD-r²SCAN and r²SCAN). Each charge's start came from a search of many sites, shapes and spins in r²SCAN and HSE06, on an earlier build. HSE06 relaxed those starts. To find two states that a downhill path joins, one charge's structure is then given the other charge and relaxed. Each method relaxed both states at those spins, and followed each along the line through the minima, with closed shells kept unpolarised. Lower electronic states were searched for at both minima's structures, and not at the other points. The points take a looser SCF tolerance than the default, which moved a test's energy by under 0.2 meV. Where the carrier leaves its orbital on the defect, the difference of the two curves is extended as a straight line. Levels have Kumagai and Oba's correction (Phys. Rev. B 89, 195205), and count from that method's own band edges. The ions beyond the cell are added, as a second vibration that a point charge displaces, to the relaxation energies, Huang–Rhys factors, light, barriers and cross-sections. Cross-sections follow Alkauskas, Yan and Van de Walle (Phys. Rev. B 90, 075202), on each method's anharmonic curves. All take HSE06's electron–phonon coupling with the bands within 26 meV of the edge, uncorrected for the cell's charge, and a point charge's Sommerfeld factor at HSE06's harmonic mean mass. That analysis is by our own code. There is no spin–orbit coupling, dispersion term, vibrational entropy or narrowing of the gap by vibrations.", "lab_check": {"result": "This kind missed most of the marks that were set before it was compared with measurements. Only its levels passed. The figures are HSE06's, mostly for Si, Ge and GaN, and no gate oxide or silicon nitride was checked.", "levels": "Passed in HSE06 and DD-r²SCAN, and missed in the other two. 55 of 57 were found, and missed by 0.13 eV on average (10% of the gap), and by up to 0.67. DD-r²SCAN's missed by 0.13, HISS's by 0.18 and r²SCAN's by 0.28. Differences within a host missed by 0.14 eV, which is 90% of their mean size, though those over 0.2 eV had the right sign in 93% of pairs. The only three in oxides (Ga₂O₃ and ZnO) were all about 0.4 eV too shallow (34 to 71% of their depth). HSE06's gaps of GaN and AlN are 8% too narrow, and the other hybrids' 5 to 16% too wide. Oxides' gaps may be further off.", "relaxation_energies": "Missed. 20 were too large by 0.17 eV on average (53% of the measured mean), as an offset and not a factor, and the other hybrids' were larger still. In GaN about 0.07 eV of that comes from how the measured ones are defined. Changes within a host were good to 28%, and those over 0.1 eV had the right sign in 96% of pairs. Ten phonon energies were 37% too low, largely as they leave out the ions beyond the cell.", "light": "Missed. All 16 energies were too low, by 0.45 eV on average (17%; DD-r²SCAN's missed by 12% and HISS's by 11%) and by up to 1.3 in ZnO, though changes over 0.2 eV within a host all had the right sign. Ten widths in GaN were within 11% on average, but their order was unreliable.", "cross_sections": "Missed badly. 30 of 44 got a value. The 16 that release under three times their relaxation energy were off by a median factor of 10, and by up to 10⁵. The other 14 were off by a median factor of about 6,000, and by up to 10¹⁰ or more, nearly all too low, as were all 7 at attractive centres.", "barriers": "Missed. The cross-sections' own had a value for only 11, which missed by 0.02 eV on average, or as much as their size. Of the 16 classical barriers on the curves, 8 were under 0.1 eV, and the rest were 0.12 to 2.3 eV. So a high barrier or a small cross-section here doesn't show that the real capture is slow."}, "known_error": "A random sample, of 69 levels of 25 defects, was repeated in HSE06 in a cell about twice as large, at one k-point. In gaps over 2 eV the levels moved by 0.3% of the gap on average, the relaxation energies by 1.5% of their mean and the barriers by 5% of theirs. In narrower gaps those were 1.3%, 7% and 27%, the last mostly in a few cases. Cross-sections typically moved under twofold, but at worst by over 10⁵ (in Ge). By the later, fuller set of those repeats, about one in nine distances between the minima, and one in seven Huang–Rhys factors, moved by 10% or more. Searching 26 crossings in all coordinates changed their barriers by about 20% of their mean, and lowered 5 by over 0.1 eV. In a small cell, VASP's HSE06 repeated 172 sums of the two relaxation energies to 0.3% of their mean in the wider gaps, and to 0.5% in the narrower. In one more it ended in another electronic state, and was 55% higher. A barrier that rests on an extended curve is rough. Searching 61 defects again, with three times the random moves, found a lower state at 7 of their 183 stable charges (4%).", "definitions": "Q is the mass-weighted distance along the straight line from the higher charge's minimum (x = 0) to the lower's (x = 1). A charge's relaxation energy is its energy at the other's structure above its own minimum. Its phonon energy is from the cell's curvature along Q about that minimum, and its Huang–Rhys factor counts the phonons in its relaxation. A barrier on the curves is the least classical energy at which the two states meet, with the carrier at its band's edge. Tunnelling or a crossing off the line can make a real activation energy far lower, and a repulsive centre's field adds to it. Marcus's is (released − λ)²/4λ, for the mean relaxation energy λ, where the two are within twofold. A capture is inverted if it releases more than the final charge's relaxation energy. Light's energies are vertical ones, between the level and that band's edge. They're given where they lie in the gap and both charges keep the carrier on the defect, and don't show that it glows. A width is at half height, for a Gaussian. It takes one vibration along the line for all those in the cell, and so is narrower than they would give wherever soft and stiff ones both take part. A cross-section is for direct capture by many phonons alone, into one final structure, and is the coefficient over √(3kT/m), with the density-of-states mass. It leaves out capture through excited or hydrogen-like states, other vibrations, Auger capture and light, so a real one can be far larger. The carrier is taken to be in its band, though many oxides trap holes by themselves. A host's atom between the sites, with an empty site beside it, has sometimes just swung aside by about 1 Å, with its bonds whole. A small v is a vacancy.", "notes_with_values_in_HSE06_unless_they_name_another_method": ["In this host HSE06 traps a hole with no defect, about 0.11 eV from its band's edge. So a defect binds one only by as much as its level is deeper than that.", "Some of these results are doubtful; see the notes after them."], "band_gap_eV": {"HSE06": 5.72, "DD-r²SCAN": 6.58, "HISS": 6.58, "r²SCAN": 4.59}, "level_above_valence_band_eV": {"HSE06": 0.47, "DD-r²SCAN": 0.96, "HISS": 1.01}, "distance_between_the_minima_u½Å": {"HSE06": 3.17, "DD-r²SCAN": 3.27, "HISS": 3.36}, "longest_move_of_an_atom_Å": {"HSE06": 0.21, "DD-r²SCAN": 0.22, "HISS": 0.24}, "part_of_each_relaxation_energy_from_ions_beyond_the_cell_eV": 0.28, "states": [{"charge": 1, "net_spin_μB": 2, "structure_in_HSE06": "One Lu lies on a 7-fold site of Hf, with 6 O at 2.13 to 2.27 Å. One Mg lies 0.41 Å from a 7-fold site of Hf, with 7 O at 1.98 to 2.53 Å. Those two atoms are 3.62 Å apart. Of the host's other atoms, these have drawn together: O–O from 2.79 to 1.32 Å.", "relaxation_is_a_rough_one_from_an_extended_curve_in": "HSE06, DD-r²SCAN and HISS", "relaxation_energy_eV": {"HSE06": 1.17, "DD-r²SCAN": 1.27, "HISS": 1.49}, "phonon_energy_meV": {"HSE06": 28, "DD-r²SCAN": 29, "HISS": 30}, "Huang_Rhys_factor": {"HSE06": 35.0, "DD-r²SCAN": 38.0, "HISS": 44.0}}, {"charge": 0, "net_spin_μB": 1, "structure_in_HSE06": "One Lu lies on a 7-fold site of Hf, with 6 O at 2.14 to 2.27 Å. One Mg lies 0.34 Å from a 7-fold site of Hf, with 7 O at 1.98 to 2.48 Å. Those two atoms are 3.66 Å apart. Of the host's other atoms, these have drawn together: O–O from 2.79 to 1.31 Å.", "relaxation_energy_eV": {"HSE06": 1.28, "DD-r²SCAN": 1.38, "HISS": 1.53}, "phonon_energy_meV": {"HSE06": 32, "DD-r²SCAN": 32, "HISS": 33}, "Huang_Rhys_factor": {"HSE06": 35.0, "DD-r²SCAN": 37.0, "HISS": 41.0}}], "electron_capture": {"reaction": "Lu_Hf–Mg_Hf(+1) + e⁻ → Lu_Hf–Mg_Hf(0)", "centre": "attractive", "energy_released_eV": {"HSE06": 5.25, "DD-r²SCAN": 5.62, "HISS": 5.56}, "barrier_rests_on_an_extended_curve_in": "HSE06, DD-r²SCAN and HISS", "barrier_on_the_curves_eV": {"HSE06": "over 2.5", "DD-r²SCAN": "over 2.5", "HISS": "over 2.5"}, "Marcus's_barrier_eV": {"HSE06": "over 2.5", "DD-r²SCAN": "over 2.5", "HISS": "over 2.5"}, "emitted_light_eV": {"HSE06": 3.97, "DD-r²SCAN": 4.24, "HISS": 4.03}, "its_width_at_0_K_eV": {"HSE06": 0.5, "DD-r²SCAN": 0.5, "HISS": 0.55}, "doubts_on_the_cross_section": "In HSE06 the capture releases over three times its relaxation energy, where one vibration gives far too little, and other routes usually take over. An attractive centre often captures much faster through its hydrogen-like states.", "direct_multiphonon_cross_section_at_300_K_cm²": {"HSE06": "under 1e-24", "DD-r²SCAN": "under 1e-24", "HISS": "under 1e-24"}, "in_HSE06": {"coupling_eV_per_u½Å": 0.0054, "coupling_taken_at": "Lu_Hf–Mg_Hf(+1)", "Sommerfeld_factor_at_300_K": 10.0}}, "hole_capture": {"reaction": "Lu_Hf–Mg_Hf(0) + h⁺ → Lu_Hf–Mg_Hf(+1)", "centre": "neutral", "energy_released_eV": {"HSE06": 0.47, "DD-r²SCAN": 0.96, "HISS": 1.01}, "barrier_rests_on_an_extended_curve_in": "HSE06, DD-r²SCAN and HISS", "barrier_on_the_curves_eV": {"DD-r²SCAN": 0.02, "HISS": 0.04}, "Marcus's_barrier_eV": {"HSE06": 0.12, "DD-r²SCAN": 0.03, "HISS": 0.04}, "absorbed_light_that_frees_the_carrier_eV": {"HSE06": 1.75, "DD-r²SCAN": 2.34, "HISS": 2.55}, "direct_multiphonon_cross_section_at_300_K_cm²": {"HSE06": 2.4e-16, "DD-r²SCAN": 8.8e-15, "HISS": 4.1e-15}, "its_range_among_the_hybrids_in_decades": 1.6, "in_HSE06": {"coupling_eV_per_u½Å": 0.023, "coupling_taken_at": "Lu_Hf–Mg_Hf(+1)", "Sommerfeld_factor_at_300_K": 1.0, "coefficient_at_300_K_cm³_per_s": 1.6e-09, "cross_section_cm²": {"150 K": 5.7e-17, "450 K": 4.9e-16}, "its_activation_energy_near_300_K_eV": 0.05}}, "agreement_between_methods": {"the_level_lies": {"in the gap's lower half": "HSE06, DD-r²SCAN and HISS"}, "the_lower_barrier_on_the_curves_is": {"the hole's": "HSE06, DD-r²SCAN and HISS"}, "the_electron's_capture_is": {"inverted": "HSE06, DD-r²SCAN and HISS"}, "the_hole's_capture_is": {"not inverted": "HSE06, DD-r²SCAN and HISS"}, "range_of_λ_among_the_hybrids_as_percent_of_its_mean": 21}, "atoms_in_HSE06": {"orbital_that_takes_the_carrier": "By Löwdin's projections at x = 0.5 and one k-point, which can make like atoms differ, it has 61% on O8 (mostly p) and 9% on O13 (mostly p), and 6% on the half of the atoms that is furthest from the defect.", "bonds_and_near_distances_that_change_most_Å_from_+1_to_0": ["Hf2–O8 2.260 → 2.037", "Hf2–O16 2.132 → 2.299", "O4–Mg1 2.110 → 2.256", "Hf1–O8 2.213 → 2.076", "O3–Mg1 2.072 → 2.172", "O8–Mg1 2.174 → 2.075"], "columns": "atom | place at x = 0, in Å from the defect's middle | move to x = 1, in Å | moments at x = 0 and 1, in μB | Bader charges likewise", "nearest_atoms": ["Lu1 | 0.36 -1.20 -1.30 | 0.00 0.00 0.00 | 0.00 0.00 | 2.23 2.23", "Mg1 | -0.36 1.20 1.30 | 0.18 0.10 0.01 | 0.02 0.01 | 1.76 1.77", "O1 | -0.72 2.57 -0.08 | 0.01 0.02 -0.01 | 0.00 0.00 | -1.44 -1.45", "O2 | -1.14 2.61 2.58 | 0.01 0.01 0.00 | 0.01 0.00 | -1.44 -1.44", "O3 | -1.12 -0.01 -0.20 | 0.04 0.02 0.01 | 0.01 0.01 | -1.46 -1.46", "O4 | -1.53 -0.10 2.48 | 0.02 0.01 0.01 | 0.00 0.00 | -1.45 -1.44", "O5 | -0.29 -2.67 -2.71 | 0.00 -0.01 0.00 | 0.00 0.00 | -1.40 -1.41", "O6 | 1.61 0.42 -1.92 | 0.00 0.01 0.01 | 0.00 0.00 | -1.37 -1.37", "O7 | 2.21 -2.18 -0.78 | 0.00 0.00 -0.01 | 0.00 0.00 | -1.37 -1.38", "O8 | 1.57 2.08 1.75 | 0.14 -0.03 -0.04 | 0.81 0.02 | -0.86 -1.40", "O9 | 1.09 -0.51 1.60 | 0.00 -0.07 0.02 | 0.41 0.43 | -0.46 -0.44", "O10 | -0.75 -0.06 -2.93 | 0.00 0.00 0.00 | 0.00 0.00 | -1.41 -1.41", "O11 | -0.69 -2.74 0.00 | 0.01 0.01 0.01 | 0.00 0.00 | -1.41 -1.41", "O12 | 1.08 -0.15 2.87 | 0.00 0.00 0.00 | 0.42 0.39 | -0.46 -0.49", "O13 | 1.24 2.80 4.19 | 0.00 0.02 0.10 | 0.09 0.00 | -1.33 -1.37", "O14 | 2.13 2.93 -0.88 | 0.02 0.05 -0.07 | 0.03 0.00 | -1.35 -1.36", "Hf1 | 2.62 1.47 3.59 | -0.05 0.04 -0.08 | 0.01 0.01 | 2.74 2.74", "O15 | 1.17 4.67 0.70 | -0.01 0.03 -0.03 | 0.02 0.00 | -1.35 -1.36", "Hf2 | 2.93 3.69 0.91 | -0.09 -0.11 0.04 | 0.01 0.00 | 2.77 2.76", "O16 | 3.97 5.14 -0.25 | 0.02 0.02 0.00 | 0.00 0.00 | -1.40 -1.41"]}, "curves_in_HSE06": {"columns": "x | Q in u½Å | the cell's energy in eV above its own minimum, of Lu_Hf–Mg_Hf(+1) | of Lu_Hf–Mg_Hf(0). Brackets mark a point that the curve leaves out, as one charge's electrons are changing their state there or before it, and a dash one that wasn't obtained.", "points": ["-1.62 | -5.13 | 2.607 | –", "-1.19 | -3.79 | 1.405 | –", "-0.79 | -2.50 | 0.604 | (2.423)", "-0.39 | -1.24 | 0.148 | 1.664", "0.00 | 0.00 | 0.000 | 0.997", "0.25 | 0.79 | 0.058 | 0.601", "0.50 | 1.59 | 0.221 | 0.281", "0.75 | 2.38 | (0.438) | 0.073", "1.00 | 3.17 | (0.504) | 0.000", "1.35 | 4.28 | (0.644) | 0.157", "1.68 | 5.32 | (1.080) | 0.619", "2.00 | 6.34 | (1.852) | 1.420", "2.32 | 7.36 | (3.026) | 2.624"]}, "host_crystal": {"primitive_cell_Å": ["5.1136 0.0000 -0.0068", "0.0000 5.1816 0.0000", "-0.8647 0.0000 5.2237"], "supercell_matrix": [[-1, 2, -1], [1, 2, 1], [2, -1, -1]], "nearest_image_Å": 12.4, "means_over_directions_in_r²SCAN": {"optical_permittivity": 4.55, "static_permittivity": 17.6, "mean_longitudinal_optical_phonon_meV": 83}, "masses_of_one_band_and_valley_in_HSE06": {"electron": {"density_of_states": 1.6, "harmonic_mean": 1.3}, "hole": {"density_of_states": 3.1, "harmonic_mean": 2.7}}}, "notes_on_the_results": {"notes_with_values_in_HSE06_unless_they_name_another_method": ["The search for starts, in HSE06 or r²SCAN, met a state well under its own lowest Lu_Hf–Mg_Hf(+1), at this charge or another, in which the host had rearranged further or another defect had formed. That state wasn't taken as a start.", "This Lu_Hf–Mg_Hf(0) lies 0.10 eV above the lowest that was found at that charge, and so is metastable. The level between the two charges' lowest states is at 0.37 eV from the valence band's edge.", "The search for starts, in HSE06 or r²SCAN, met a state a little under its own lowest Lu_Hf–Mg_Hf(0), at this charge or another, in which the host had rearranged further or another defect had formed. That state wasn't taken as a start.", "In r²SCAN a carrier spread over the cell on relaxing, so there are no values.", "With no defect, this host traps two holes in HSE06 as an O–O bond, and this level is little deeper than that, if at all. "]}, "run_times": ["HSE06 relaxation and search for lower electronic states in our DFT code, 4 runs (144 atoms): 36 to 110 s each on one H100.", "HSE06 in our DFT code: both charges' relaxations, the points of both curves, and the searches for lower electronic states (144 atoms): 346 s on one H100.", "HSE06 relaxation of the perfect supercell, and band edges in the primitive cell, in our DFT code (144 atoms): 19 s on one H200.", "HSE06 electron–phonon couplings with the band edges in our DFT code (144 atoms): 131 s on one H100.", "DD-r²SCAN in our DFT code: both charges' relaxations, the points of both curves, and the searches for lower electronic states (144 atoms): 428 s on one H100.", "DD-r²SCAN relaxation of the perfect supercell, and band edges in the primitive cell, in our DFT code (144 atoms): 17 s on one H200.", "HISS in our DFT code: both charges' relaxations, the points of both curves, and the searches for lower electronic states (144 atoms): 416 s on one H100.", "HISS relaxation of the perfect supercell, and band edges in the primitive cell, in our DFT code (144 atoms): 49 s on one H200.", "r²SCAN in our DFT code: both charges' relaxations, the points of both curves, and the searches for lower electronic states (144 atoms): 3,269 s on 32 vCPUs (AMD EPYC 9755).", "r²SCAN relaxation of the perfect supercell, and band edges in the primitive cell, in our DFT code (144 atoms): 20 s on 32 vCPUs (AMD EPYC)."]}